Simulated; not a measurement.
{"material": "amorphous ScYO₃ on monolayer WSe₂", "family": "amorphous insulators on monolayer channels", "design": {"channel": "WSe2", "host": "Sc", "guest": "Y", "share": 0.5, "nitrogen": 0}, "what": "one periodic stack of amorphous ScYO₃ and monolayer WSe₂, with two interfaces", "formula": "Sc24W12Y24H8O76Se24", "method": "A stack is periodic, with one perfect trigonal prismatic sheet of 12 formula units between the two faces of a film of the insulator. The film was melted and quenched alone by the learned potential PET-MAD, with every mass set to 25 u, and four hydrogens on each face, which extra anions balance (two H₂O in an oxide). Restraints kept it within 21 Å, the anions apart, and each hydrogen on an anion near its face. That potential, with D3's dispersion, laid the sheet on the film and set the stack's height. Then r²SCAN+rVV10 relaxed its atoms for up to about eight steps at Γ, and r²SCAN at one other k-point lined up the sheet and the film's middle by the potentials at their atoms. The insulator's edges are medians over 6 cells of the glass alone, which PET-MAD quenched and r²SCAN relaxed. They are from PBE0 with 1/ε∞ of exact exchange, in one snapshot of PET-MAD's zero-point and 300 K vibrations. The sheet is cut from the 2H crystal, as r²SCAN+rVV10 relaxes that. Its edges are the free sheet's in HSE06, each moved as spin–orbit coupling moves r²SCAN's. The code is our DFT code, but for the crystal, the spin–orbit shifts and the glass's ε∞, which are VASP's.", "check_against_measurements": {"summary": "This method failed its check, against 20 barriers for holes by photoemission on MoS₂ and WS₂ of one or more layers. A change of insulator was 1.31 eV off (root mean square), where 0.5 was allowed and predicting no change gives 1.28. The values were 1.0 eV off, and the worst, one each of TiO₂ and ZnO, 2.5 eV. Three changes of channel on silica were 0.95 eV off, against 0.57. Six conduction edges by internal photoemission were from 0.4 eV too low to 1.4 eV too high. These figures are from before hydrogen was tethered to the anions in the melt. The channel's gap, which the barrier for electrons subtracts, is unchecked, as are the density, the permittivity and the bonds.", "properties": {}}, "caveats": ["The barriers rest on the dipoles of the film's faces, which the potential and the assumed amount of hydrogen set, and the standard errors leave that out. The potential feels no long-range field, and nothing keeps a film unpolarised. So a stack's barriers are for the film's middle, between faces whose own can differ by 2 eV. An insulator that is grown on a sheet may meet it quite differently, and its screening of the sheet's gap isn't included.", "A stack has a gap if r²SCAN gives it over 0.3 eV at its one k-point. The others are averaged in, and the mean is unsound if they are the majority.", "By our own rule, a cell is partly crystallised if its cations' strongest Bragg peak is over half a perfect crystal's. Glassy ones have 0.15 to 0.4 of it, and some lie between.", "The hybrid's gaps of these glasses can miss those of real films by about 2 eV either way. Silica's is 9.9 eV against a measured 8.9 (Afanas'ev and Stesmans, 2000).", "The quick quench leaves defects in some films, such as molecules of water, or silicon with under four anions."], "this_stack": {"electron_barrier_ev": 2.773, "hole_barrier_ev": 1.343, "r2scan_gap_at_one_k_point_ev": 1.885}, "mean_of_all_stacks": {"electron_barrier_ev": 2.62, "hole_barrier_ev": 1.496, "percent_with_a_gap": 100.0}, "partly_crystallised": false, "strongest_bragg_peak_of_the_cations": 0.394, "closest_pair_across_without_hydrogen": {"atoms": "Se–O", "angstrom": 2.86}, "hydrogens_on_no_anion": 0, "oxygens_with_two_or_more_hydrogens": 0, "quench_ps": 14.7, "structure_from_learned_potential": {"lattice_angstrom": [[11.424, 0.0, 0.0], [-5.712, 9.894, 0.0], [0.0, 0.0, 24.304]], "sites_fractional": [["W", 0.2048, 0.7291, 0.0613], ["Se", 0.8704, 0.3929, 0.9918], ["Se", 0.8724, 0.3953, 0.1277], ["W", 0.3719, 0.0637, 0.0613], ["Se", 0.0398, 0.7289, 0.9922], ["Se", 0.0359, 0.7275, 0.1286], ["W", 0.2071, 0.2286, 0.0585], ["Se", 0.872, 0.8947, 0.9907], ["Se", 0.8706, 0.8937, 0.1275], ["W", 0.3729, 0.5615, 0.0595], ["Se", 0.039, 0.2282, 0.9906], ["Se", 0.0409, 0.2304, 0.1259], ["W", 0.5396, 0.8943, 0.0611], ["Se", 0.2062, 0.5645, 0.9925], ["Se", 0.2046, 0.5603, 0.1282], ["W", 0.5377, 0.394, 0.0595], ["Se", 0.2062, 0.0605, 0.9911], ["Se", 0.2032, 0.0623, 0.1285], ["W", 0.7036, 0.7276, 0.059], ["Se", 0.3731, 0.3955, 0.9903], ["Se", 0.3714, 0.3943, 0.1277], ["W", 0.872, 0.0615, 0.0593], ["Se", 0.5372, 0.7288, 0.9908], ["Se", 0.5385, 0.7265, 0.1286], ["W", 0.7036, 0.2277, 0.0603], ["Se", 0.3736, 0.8975, 0.9949], ["Se", 0.372, 0.8953, 0.1295], ["W", 0.8707, 0.5612, 0.0595], ["Se", 0.537, 0.2268, 0.9915], ["Se", 0.539, 0.23, 0.1292], ["W", 0.0386, 0.8953, 0.0598], ["Se", 0.7036, 0.5607, 0.9906], ["Se", 0.7042, 0.5616, 0.1277], ["W", 0.0387, 0.3954, 0.0589], ["Se", 0.7038, 0.0606, 0.9922], ["Se", 0.707, 0.0626, 0.1285], ["Sc", 0.2009, 0.0236, 0.3349], ["O", 0.0826, 0.9297, 0.8631], ["O", 0.1729, 0.066, 0.7155], ["O", 0.2462, 0.707, 0.6967], ["Sc", 0.3871, 0.8713, 0.7574], ["O", 0.2409, 0.7536, 0.8888], ["Y", 0.8797, 0.4196, 0.7999], ["O", 0.1454, 0.0495, 0.4178], ["O", 0.8873, 0.1134, 0.4052], ["Sc", 0.4043, 0.7394, 0.6408], ["O", 0.7427, 0.5655, 0.3712], ["Y", 0.0681, 0.2814, 0.8408], ["O", 0.513, 0.5305, 0.8127], ["O", 0.3054, 0.7115, 0.3499], ["O", 0.1941, 0.6217, 0.4614], ["Y", 0.6569, 0.3664, 0.5703], ["O", 0.5264, 0.007, 0.8047], ["O", 0.4065, 0.5574, 0.7054], ["Y", 0.9615, 0.5067, 0.5028], ["O", 0.8934, 0.1276, 0.6562], ["Sc", 0.9867, 0.8694, 0.4408], ["Y", 0.952, 0.1975, 0.3184], ["O", 0.8529, 0.0892, 0.866], ["O", 0.3746, 0.2218, 0.8094], ["O", 0.4635, 0.8063, 0.5008], ["O", 0.7703, 0.804, 0.4579], ["O", 0.3416, 0.3239, 0.4308], ["Y", 0.7653, 0.3992, 0.3515], ["Y", 0.0562, 0.0547, 0.5704], ["Sc", 0.205, 0.8776, 0.552], ["Sc", 0.3899, 0.3765, 0.5163], ["Sc", 0.5717, 0.0788, 0.6575], ["O", 0.4837, 0.3405, 0.7028], ["O", 0.2217, 0.4252, 0.8919], ["O", 0.3552, 0.8599, 0.5977], ["O", 0.1016, 0.5234, 0.8163], ["O", 0.5825, 0.9662, 0.3904], ["O", 0.2618, 0.5783, 0.5936], ["O", 0.2231, 0.403, 0.5121], ["O", 0.8416, 0.8665, 0.5913], ["O", 0.066, 0.8672, 0.2894], ["O", 0.7298, 0.2122, 0.2992], ["O", 0.7399, 0.2581, 0.6273], ["Sc", 0.3979, 0.3883, 0.7641], ["O", 0.1756, 0.2305, 0.6294], ["Y", 0.5424, 0.2155, 0.7702], ["O", 0.6842, 0.6968, 0.7056], ["O", 0.4979, 0.1424, 0.5907], ["Y", 0.5727, 0.7274, 0.7746], ["O", 0.9515, 0.1155, 0.2313], ["Y", 0.0736, 0.5868, 0.6405], ["O", 0.041, 0.7405, 0.4096], ["O", 0.9828, 0.4083, 0.581], ["O", 0.2597, 0.1702, 0.5256], ["Sc", 0.9409, 0.9503, 0.2816], ["O", 0.7374, 0.5571, 0.626], ["O", 0.5502, 0.354, 0.4908], ["Y", 0.8158, 0.6084, 0.7143], ["O", 0.9222, 0.2561, 0.7713], ["Sc", 0.8946, 0.7157, 0.5813], ["Sc", 0.9421, 0.7078, 0.3406], ["O", 0.4044, 0.0415, 0.7032], ["Y", 0.0721, 0.1929, 0.7119], ["O", 0.5972, 0.22, 0.3954], ["O", 0.5581, 0.714, 0.6108], ["O", 0.0006, 0.742, 0.6648], ["Sc", 0.5035, 0.9822, 0.5446], ["Sc", 0.5465, 0.5497, 0.6494], ["O", 0.774, 0.2964, 0.5159], ["Y", 0.0722, 0.7485, 0.841], ["O", 0.37, 0.6947, 0.795], ["Sc", 0.8743, 0.2923, 0.6859], ["O", 0.3537, 0.9693, 0.4934], ["Y", 0.1306, 0.2451, 0.4396], ["O", 0.8872, 0.5496, 0.877], ["O", 0.9586, 0.5448, 0.3171], ["O", 0.8896, 0.8529, 0.3613], ["O", 0.6912, 0.1778, 0.7267], ["O", 0.9885, 0.1862, 0.5362], ["O", 0.3444, 0.9957, 0.3803], ["O", 0.2061, 0.8754, 0.7748], ["O", 0.9178, 0.4825, 0.7116], ["O", 0.058, 0.1081, 0.8001], ["O", 0.0331, 0.8777, 0.5211], ["Sc", 0.1798, 0.9038, 0.6902], ["Y", 0.3629, 0.8361, 0.4272], ["Sc", 0.8184, 0.18, 0.5685], ["O", 0.5064, 0.5912, 0.5003], ["Y", 0.7341, 0.8999, 0.6646], ["Sc", 0.328, 0.6065, 0.5146], ["Y", 0.103, 0.5414, 0.3771], ["O", 0.0956, 0.4043, 0.6783], ["O", 0.1076, 0.3587, 0.3683], ["O", 0.5302, 0.871, 0.7028], ["Sc", 0.2008, 0.0545, 0.8], ["O", 0.6416, 0.987, 0.6051], ["Sc", 0.2302, 0.5349, 0.7375], ["O", 0.7159, 0.243, 0.8436], ["Sc", 0.5227, 0.0746, 0.3419], ["Sc", 0.2681, 0.5983, 0.8637], ["O", 0.7012, 0.4409, 0.7823], ["Y", 0.6992, 0.5738, 0.8509], ["Sc", 0.1325, 0.365, 0.5896], ["O", 0.8091, 0.5746, 0.5167], ["O", 0.6966, 0.0352, 0.5073], ["O", 0.3918, 0.1152, 0.2895], ["Y", 0.3526, 0.1936, 0.6364], ["Y", 0.6623, 0.5637, 0.454], ["O", 0.2116, 0.3614, 0.77], ["Y", 0.7456, 0.1763, 0.4415], ["O", 0.0587, 0.681, 0.5637], ["O", 0.4696, 0.3944, 0.5939], ["O", 0.1895, 0.9812, 0.6139], ["O", 0.7862, 0.9745, 0.3087], ["Sc", 0.7285, 0.0843, 0.7921], ["O", 0.0899, 0.1116, 0.3142], ["O", 0.8964, 0.4008, 0.4174], ["O", 0.693, 0.7586, 0.8559], ["Y", 0.6589, 0.8203, 0.5297], ["Y", 0.3753, 0.1559, 0.4492], ["O", 0.8823, 0.7152, 0.7982], ["O", 0.7676, 0.9413, 0.7621], ["Sc", 0.7568, 0.9205, 0.3853], ["Y", 0.8881, 0.9143, 0.8318], ["H", 0.3393, 0.723, 0.3131], ["H", 0.8667, 0.0864, 0.2128], ["H", 0.4005, 0.1528, 0.2534], ["H", 0.7301, 0.2036, 0.2598], ["H", 0.67, 0.204, 0.8775], ["H", 0.8064, 0.0759, 0.9005], ["H", 0.3038, 0.8311, 0.91], ["H", 0.8931, 0.5081, 0.9108]]}, "structure_after_r2scan": {"lattice_angstrom": [[11.424, 0.0, 0.0], [-5.712, 9.894, 0.0], [0.0, 0.0, 24.304]], "sites_fractional": [["W", 0.2188, 0.7497, 0.0626], ["Se", 0.8856, 0.4134, 0.9942], ["Se", 0.887, 0.4163, 0.1303], ["W", 0.3858, 0.0831, 0.0623], ["Se", 0.0535, 0.7493, 0.9928], ["Se", 0.0515, 0.7489, 0.1309], ["W", 0.2192, 0.2493, 0.0608], ["Se", 0.8864, 0.9163, 0.9925], ["Se", 0.8851, 0.9138, 0.1298], ["W", 0.3862, 0.5821, 0.0614], ["Se", 0.0521, 0.248, 0.9922], ["Se", 0.0547, 0.2502, 0.1301], ["W", 0.5515, 0.9145, 0.0625], ["Se", 0.2194, 0.5839, 0.9939], ["Se", 0.2195, 0.5818, 0.1306], ["W", 0.5516, 0.4152, 0.0615], ["Se", 0.2197, 0.0818, 0.9924], ["Se", 0.218, 0.0827, 0.1305], ["W", 0.7181, 0.7488, 0.0608], ["Se", 0.3857, 0.4159, 0.992], ["Se", 0.3851, 0.415, 0.1301], ["W", 0.8872, 0.083, 0.0621], ["Se", 0.5513, 0.7495, 0.9923], ["Se", 0.5526, 0.7478, 0.1305], ["W", 0.718, 0.2487, 0.0624], ["Se", 0.386, 0.9166, 0.9943], ["Se", 0.3855, 0.9161, 0.1314], ["W", 0.8864, 0.5831, 0.0615], ["Se", 0.552, 0.2484, 0.993], ["Se", 0.5521, 0.25, 0.131], ["W", 0.0526, 0.9152, 0.0614], ["Se", 0.7183, 0.5817, 0.9923], ["Se", 0.719, 0.5828, 0.1297], ["W", 0.054, 0.4149, 0.0614], ["Se", 0.7181, 0.0816, 0.9942], ["Se", 0.7192, 0.0821, 0.1307], ["Sc", 0.1969, 0.0172, 0.3344], ["O", 0.0787, 0.9249, 0.8635], ["O", 0.1649, 0.0571, 0.7161], ["O", 0.2439, 0.7035, 0.6967], ["Sc", 0.3845, 0.8676, 0.7559], ["O", 0.254, 0.7652, 0.8894], ["Y", 0.8776, 0.4164, 0.7985], ["O", 0.141, 0.0423, 0.417], ["O", 0.8823, 0.1058, 0.4048], ["Sc", 0.4007, 0.7339, 0.6401], ["O", 0.7377, 0.5584, 0.3704], ["Y", 0.0643, 0.2779, 0.8415], ["O", 0.5106, 0.527, 0.8122], ["O", 0.3009, 0.6996, 0.3503], ["O", 0.1872, 0.6145, 0.4611], ["Y", 0.6526, 0.3599, 0.5694], ["O", 0.5232, 0.0007, 0.8055], ["O", 0.4028, 0.5518, 0.7055], ["Y", 0.9575, 0.4996, 0.5029], ["O", 0.8896, 0.1231, 0.6557], ["Sc", 0.9818, 0.8628, 0.4396], ["Y", 0.9471, 0.1915, 0.3187], ["O", 0.8509, 0.0843, 0.8658], ["O", 0.3715, 0.2177, 0.8086], ["O", 0.4576, 0.7986, 0.5006], ["O", 0.7644, 0.7967, 0.4567], ["O", 0.3367, 0.3165, 0.4305], ["Y", 0.7585, 0.3915, 0.3505], ["Y", 0.052, 0.0483, 0.5703], ["Sc", 0.2003, 0.8716, 0.5512], ["Sc", 0.3855, 0.3695, 0.5155], ["Sc", 0.5677, 0.0735, 0.6565], ["O", 0.4794, 0.334, 0.7027], ["O", 0.2127, 0.425, 0.8952], ["O", 0.35, 0.853, 0.5971], ["O", 0.0976, 0.5241, 0.8176], ["O", 0.5769, 0.9571, 0.3896], ["O", 0.2574, 0.5715, 0.5934], ["O", 0.2182, 0.3956, 0.5118], ["O", 0.8375, 0.8605, 0.5907], ["O", 0.0611, 0.8621, 0.2884], ["O", 0.7235, 0.2023, 0.2998], ["O", 0.734, 0.2514, 0.6267], ["Sc", 0.3946, 0.3849, 0.7637], ["O", 0.1711, 0.2241, 0.6298], ["Y", 0.5393, 0.2134, 0.7685], ["O", 0.6805, 0.6917, 0.7056], ["O", 0.493, 0.1355, 0.5898], ["Y", 0.5696, 0.7239, 0.7741], ["O", 0.9426, 0.1079, 0.2307], ["Y", 0.0712, 0.5816, 0.6402], ["O", 0.0365, 0.7345, 0.4076], ["O", 0.977, 0.4005, 0.5826], ["O", 0.2563, 0.1631, 0.526], ["Sc", 0.9366, 0.9441, 0.2821], ["O", 0.7327, 0.5516, 0.6255], ["O", 0.5461, 0.3475, 0.49], ["Y", 0.8127, 0.6034, 0.713], ["O", 0.9201, 0.2531, 0.7711], ["Sc", 0.8909, 0.7098, 0.5805], ["Sc", 0.9357, 0.7001, 0.3391], ["O", 0.4005, 0.0351, 0.703], ["Y", 0.0681, 0.1893, 0.7124], ["O", 0.5922, 0.2117, 0.3955], ["O", 0.5543, 0.7079, 0.6105], ["O", 0.9968, 0.7352, 0.6639], ["Sc", 0.4981, 0.9755, 0.5438], ["Sc", 0.5432, 0.5438, 0.6487], ["O", 0.7714, 0.2903, 0.5157], ["Y", 0.0713, 0.7449, 0.842], ["O", 0.3665, 0.6912, 0.795], ["Sc", 0.8706, 0.2874, 0.6846], ["O", 0.3494, 0.9628, 0.4927], ["Y", 0.1259, 0.2379, 0.4388], ["O", 0.8835, 0.5469, 0.8772], ["O", 0.9515, 0.5363, 0.3159], ["O", 0.8846, 0.8462, 0.3604], ["O", 0.6879, 0.1728, 0.7261], ["O", 0.9841, 0.1802, 0.5362], ["O", 0.3394, 0.9873, 0.3798], ["O", 0.2047, 0.8712, 0.7758], ["O", 0.9151, 0.4776, 0.7108], ["O", 0.0575, 0.1068, 0.8011], ["O", 0.0284, 0.8711, 0.5204], ["Sc", 0.175, 0.8972, 0.6901], ["Y", 0.3568, 0.8278, 0.4267], ["Sc", 0.8138, 0.1725, 0.5681], ["O", 0.5019, 0.5845, 0.4997], ["Y", 0.7305, 0.8944, 0.6639], ["Sc", 0.3221, 0.5988, 0.5139], ["Y", 0.0957, 0.5349, 0.3765], ["O", 0.0937, 0.3994, 0.6787], ["O", 0.1006, 0.3522, 0.3687], ["O", 0.527, 0.8643, 0.7028], ["Sc", 0.1981, 0.0497, 0.7999], ["O", 0.6359, 0.9796, 0.6048], ["Sc", 0.2285, 0.5315, 0.7374], ["O", 0.7147, 0.2393, 0.8426], ["Sc", 0.5174, 0.0663, 0.3416], ["Sc", 0.2642, 0.5979, 0.8636], ["O", 0.6982, 0.4369, 0.7808], ["Y", 0.6983, 0.5705, 0.8485], ["Sc", 0.1282, 0.3584, 0.5898], ["O", 0.8051, 0.568, 0.5163], ["O", 0.6909, 0.0281, 0.5068], ["O", 0.3881, 0.1096, 0.2892], ["Y", 0.348, 0.1877, 0.6352], ["Y", 0.6584, 0.5577, 0.4533], ["O", 0.2088, 0.3601, 0.772], ["Y", 0.7418, 0.1707, 0.4412], ["O", 0.0546, 0.6743, 0.5632], ["O", 0.4658, 0.3882, 0.5933], ["O", 0.1846, 0.9738, 0.614], ["O", 0.7807, 0.9679, 0.3081], ["Sc", 0.7252, 0.0804, 0.7915], ["O", 0.085, 0.1056, 0.3145], ["O", 0.89, 0.3948, 0.4168], ["O", 0.6923, 0.7549, 0.8555], ["Y", 0.6535, 0.8131, 0.5288], ["Y", 0.3718, 0.1494, 0.4485], ["O", 0.883, 0.7115, 0.7972], ["O", 0.7659, 0.9379, 0.7612], ["Sc", 0.7499, 0.9132, 0.3848], ["Y", 0.8864, 0.9103, 0.8301], ["H", 0.3465, 0.7124, 0.3159], ["H", 0.8506, 0.0705, 0.2182], ["H", 0.3986, 0.1516, 0.2539], ["H", 0.722, 0.1869, 0.2607], ["H", 0.6638, 0.1967, 0.8753], ["H", 0.8012, 0.0709, 0.8995], ["H", 0.335, 0.8508, 0.8823], ["H", 0.8879, 0.5012, 0.9099]]}, "definitions": "The barrier for holes is the channel's valence edge less the insulator's, and that for electrons is the insulator's conduction edge less the channel's. By our own rule, the glass's valence edge passes over one filled level for every 20 anions, which in oxides usually puts it 0.2 to 0.7 eV under the highest, and with nitrogen can put it further. Its conduction edge passes over up to as many empty levels that are spread over fewer than ten atoms.", "run_times": ["r²SCAN and HSE06 on the channel in our DFT code, 2 runs (3 to 12 atoms): 24 to 45 s each on 16 vCPUs (AMD EPYC, Intel Xeon).", "melt, quench and vibrations of the glass with PET-MAD, 6 runs (100 atoms): 1,968 to 2,043 s each on 4 vCPUs (AMD EPYC).", "r²SCAN relaxation of the glass in our DFT code, 6 runs (100 atoms): 74 to 296 s each on 16 vCPUs (AMD EPYC).", "levels of the glass in our DFT code, once with HSE06 and twice with dielectric-dependent PBE0, 6 runs (100 atoms): 212 to 437 s each on 16 vCPUs (AMD EPYC, Intel Xeon).", "melt and quench of the film with PET-MAD, 16 runs (132 atoms): 1,889 to 3,688 s each on 4 vCPUs (AMD EPYC).", "relaxation of the sheet on the film with PET-MAD and D3, 16 runs (168 atoms): 453 to 972 s each on 4 vCPUs (AMD EPYC).", "r²SCAN+rVV10 relaxation of the stack in our DFT code, 16 runs (168 atoms): 81 to 257 s each on 16 vCPUs (AMD EPYC, Intel Xeon)."]}